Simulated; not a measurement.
{"material": "amorphous Ge₅₅Si₄₅ oxide", "nominal_atomic_percent": {"Ge": 18.33, "O": 66.67, "Si": 15.0}, "how_its_cells_were_made": "The learned potential PET-MAD-S 1.6 cooled 6 melts of about 100 atoms (starting temperature 3900 to 4400 K) at 86 to 97 K/ps, with its pressure corrected to DFT's, to 45% of their starting temperature, and then to 300 K in a few ps. VASP, in r²SCAN+rVV10 without spin, then relaxed each glass's atoms and volume at 0 K. Springs kept the hot anions from pairing. So fast a quench leaves more disorder than a real glass has, and the composition may really crystallise or unmix.", "cells": 6, "density": {"method": "The volume that VASP's r²SCAN+rVV10 gave after the learned potential's quench.", "known_error": "It was 4% from the measured density (root mean square) in 45 oxide glasses and dense films.", "caution": "Some of these results are doubtful; see the notes after them.", "g_per_cm3": 2.96, "notes_on_the_results": {"caution": ["In cell 6, 13% of the volume lies over 2.2 Å from any atom, where another cell of this glass has 5%. Such holes can put the density, the conductivity and the dielectric constants far under a dense film's."]}}, "thermal_conductivity": {"method": "Calculated by the harmonic theory of Allen and Feldman, in r²SCAN+rVV10 without spin, by our plane-wave PAW DFT code. That relaxed each cell's atoms again at its volume, to 0.003 eV/Å, and found its force constants by perturbation theory, at 500 eV and Γ. They were interpolated to 4×4×4 wavevectors, with the long-ranged forces of the Born charges. A mode's diffusivity sums its couplings to the others by the heat flux, and we gave that sum's delta function a Gaussian's standard deviation of 1.3 to 1.4 meV, which is four spacings of the lower half of the modes. The modes have Bose–Einstein statistics, and the structure is frozen at every temperature. Anharmonicity, the long free paths of sound waves, any electrons' heat and a film's interfaces are left out.", "known_error": "It usually reads low, and it failed its check on films. For about 55 bulk oxide glasses at room temperature, it gave a median 0.8 of the measured value, and 0.65 to 1.1 for eight in ten. About a quarter of those were measured as diffusivities, which we multiplied by our own heat capacities. For 19 oxide and nitride films the median was 0.8 too, but that range was 0.5 to 1.6, and it predicted the changes between one laboratory's films no better than assuming none. In–Zn and In–Ga–Zn oxides read 0.45 to 0.75, and no oxide of Hf or Zr could be checked. Other temperatures are nearly unchecked, and the cold values can be much lower still, as Si₃N₄'s was at 100 K.", "numerical_tests": "In tests on three to fourteen oxide cells each, other k-points, a higher cutoff or HSE06 moved the value at 300 K by under 2%. Twice the atoms moved Al₂O₃'s by 2%, and SiO₂'s by −1 ± 8%. VASP's force constants, with our own sum, agreed within 3% in two cells.", "cautions": ["Some of these results are doubtful; see the notes after them."], "at_300_k_w_per_m_k": 0.637, "its_standard_error_over_the_cells": 0.02, "by_cell_at_300_k_w_per_m_k": {"1": 0.638, "2": 0.632, "3": 0.673, "4": 0.711, "5": 0.638, "6": 0.529}, "thermal_diffusivity_at_300_k_mm2_per_s": 0.374, "by_temperature_w_per_m_k": {"100 K": 0.393, "150 K": 0.499, "200 K": 0.562, "250 K": 0.605, "300 K": 0.637, "400 K": 0.681, "500 K": 0.708, "600 K": 0.727}, "notes_on_the_results": {"cautions": ["In cell 2, some interpolated modes away from Γ are imaginary, and are left out."]}}, "minimum_thermal_conductivity": {"method": "Cahill and Pohl's formula, for comparison, with the speeds of sound from Voigt's averages of VASP's r²SCAN+rVV10 elastic constants. For those a learned potential proposed how the ions follow a strain.", "known_error": "For about 75 oxides and nitrides, the value at 300 K was a median 1.0 times the measured one, and 0.7 to 1.6 for eight in ten. Such cells' Young's moduli average about a fifth under the measured ones, so the speeds are probably a tenth low.", "longitudinal_and_transverse_speeds_km_per_s": [4.49, 2.7], "at_300_k_w_per_m_k": 0.8, "at_high_temperature_w_per_m_k": 0.87}, "thermodynamics": {"method": "Our harmonic sums over the same r²SCAN+rVV10 modes of our DFT code, at constant volume.", "known_error": "They weren't checked against measurements. They leave out anharmonicity, expansion, the glass transition and the configurational entropy.", "heat_capacity_j_per_g_k": {"100 K": 0.236, "150 K": 0.348, "200 K": 0.439, "250 K": 0.514, "300 K": 0.575, "400 K": 0.665, "500 K": 0.725, "600 K": 0.765}, "vibrational_entropy_at_300_k_j_per_k_and_mole_of_atoms": 17.1, "zero_point_energy_mev_per_atom": 90.7}, "vibrations": {"method": "Our sums over the same harmonic r²SCAN+rVV10 modes and Allen–Feldman diffusivities of our DFT code, with the cells pooled. A participation ratio is 1 where all atoms share a mode's energy equally.", "known_error": "They weren't checked against measurements. In four cells of various glasses, VASP's wavenumbers agreed within about 5 cm⁻¹ (root mean square). So small a cell describes the lowest band poorly, and overstates a localised mode's participation ratio.", "columns": ["per cent of the modes", "their mean diffusivity in mm²/s", "per cent of the conductivity at 300 K", "their mean participation ratio at Γ", "per cent of the infrared intensity at Γ, by the Born charges of every cell"], "by_wavenumber_per_cm": {"0 to 100": [8.7, 0.765, 27.2, 0.44, 0.1], "100 to 200": [14.3, 0.596, 33.6, 0.46, 0.9], "200 to 300": [15.4, 0.384, 21.7, 0.43, 5.0], "300 to 400": [11.7, 0.211, 8.2, 0.36, 5.4], "400 to 500": [8.1, 0.131, 3.1, 0.28, 5.1], "500 to 600": [7.3, 0.113, 1.9, 0.21, 4.2], "600 to 700": [7.3, 0.087, 1.2, 0.18, 4.7], "700 to 800": [4.9, 0.057, 0.4, 0.12, 5.2], "800 to 900": [5.2, 0.086, 0.5, 0.08, 15.4], "900 to 1000": [6.5, 0.148, 0.8, 0.13, 26.6], "1000 to 1100": [6.5, 0.21, 0.9, 0.16, 19.6], "1100 to 1200": [3.6, 0.182, 0.4, 0.09, 6.8], "1200 to 1300": [0.4, 0.039, 0.0, 0.03, 1.0]}}, "dielectric_response": {"method": "Perturbation theory in r²SCAN+rVV10 by our DFT code, on a shifted 2×2×2 mesh, with the ions' part from the harmonic modes at Γ. One soft mode can dominate that part in a cell, so these are medians over every cell.", "known_error": "These weren't themselves checked against measurements. In 356 oxide cells both constants were a median 2% above those of a method in VASP, whose static constant erred by about 25% against measured oxides. That one was 1.6 to 1.8 times too high for five of nine films with much La or Zr, and only 0.4 to 0.6 of the four highest measured constants, those of Nb₂O₅, SrTa₂O₆, LaLuO₃ and a bismuth borate.", "electronic_dielectric_constant": 2.37, "static_dielectric_constant": 4.57, "mean_born_charges_e": {"Ge": 3.2, "O": -1.62, "Si": 3.27}}, "run_times": ["r²SCAN+rVV10 relaxation, perturbation theory with a field and Allen–Feldman sums in our DFT code, 6 runs (99 to 102 atoms): 537 to 1,364 s each on 16 vCPUs (AMD EPYC)."]}